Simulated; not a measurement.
{"formula": "CsAs", "space_group": "P-62m", "property": "relaxed structure and formation energy", "method": {"name": "r²SCAN+rVV10", "program": "dft"}, "notes": ["A learned potential took the relaxation's first steps, and DFT finished it. No distortion of lower symmetry was looked for, except any that an order of spins or orbitals brings, so the crystal may be unstable against one.", "The hull is built from a list of measured and predicted phases of these elements, in the same method. Most of those were relaxed by a learned potential and then loosely by DFT, which in a few left the potential's cell as it was.", "A label such as Cs1 counts that element's sites, in the structure's order.", "The formation energy is relative to bcc Cs and grey As.", "A real form can lie above another if it is made at high pressure or temperature. DFT can also misrank two forms, as r²SCAN puts rutile above anatase, and hcp Co above bcc."], "caution": "Some of these results are doubtful; see the notes after them.", "structure": {"cell": {"a": 12.114, "c": 10.5}, "sites": [["Cs", "2e", 0, 0, 0.1782], ["Cs", "4h", "1/3", "2/3", 0.1784], ["Cs", "6i", 0.3015, 0, 0.2683], ["Cs", "6i", 0.6291, 0, 0.316], ["As", "3f", 0.5337, 0, 0], ["As", "3g", 0.8834, 0, 0.5], ["As", "6j", 0.1176, 0.7695, 0], ["As", "6k", 0.2236, 0.5435, 0.5]], "relaxed_in": "r²SCAN+rVV10", "before_relaxation": {"source": "a measured one from the Crystallography Open Database", "space_group": "P-62m", "cell": {"a": 12.197, "c": 10.463}, "sites": [["Cs", "2e", 0, 0, 0.1792], ["Cs", "4h", "1/3", "2/3", 0.1789], ["Cs", "6i", 0.3056, 0, 0.2645], ["Cs", "6i", 0.6335, 0, 0.3162], ["As", "3f", 0.5369, 0, 0], ["As", "3g", 0.885, 0, 0.5], ["As", "6j", 0.1166, 0.7707, 0], ["As", "6k", 0.2231, 0.5452, 0.5]]}}, "values": {"formation_energy_eV_per_atom": -0.598, "energy_above_hull_meV_per_atom": 24, "cohesive_energy_eV_per_atom": 2.52, "band_gap_eV": 0.69, "gap_is_direct": false, "least_direct_gap_eV": 0.75, "density_g_per_cm3": 4.65, "volume_Å3_per_atom": 37.07, "magnetic_order": "none", "dimensions_of_bonding": 3, "is_polar": false, "nearest_neighbours_Å": {"As–As": 2.45, "Cs–As": 3.51}, "neighbours": {"Cs1": "9 As (3 at 3.66 and 6 at 4.16 Å) and 4 Cs (1 at 3.74 and 3 at 3.77 Å)", "Cs2": "9 As (3 at 3.66, 3 at 3.89 and 3 at 3.99 Å) and 1 Cs at 3.75 Å", "Cs3": "7 As at 3.73 to 4.01 Å and 2 Cs at 3.77 and 4.00 Å", "Cs4": "8 As at 3.51 to 3.88 Å and 1 Cs at 3.86 Å", "As1": "2 As at 2.47 Å (60° apart) and 8 Cs (2 at 3.51, 2 at 3.98 and 4 at 3.99 Å)", "As2, As3 and As4": "2 As at 2.45 to 2.47 Å (60° apart) and 8 Cs at 3.64 to 4.16 Å"}, "lowest_mixture_of_other_formulas": [{"formula": "Cs5As4", "space_group": "C2/m", "share_of_atoms": 0.643, "formation_energy_eV_per_atom": -0.624, "structure_is_by_analogy": true}, {"formula": "Cs2As3", "space_group": "Fmmm", "share_of_atoms": 0.357, "formation_energy_eV_per_atom": -0.591, "structure_is_from": "the Materials Project"}], "energy_above_that_mixture_meV_per_atom": 14}, "measured": ["Measured at an unlisted temperature: a = 12.197 Å and c = 10.463 Å (Zeitschrift für Naturforschung B 57, 963, 2002; COD 7222736). The relaxed volume is 1.0% smaller. In the measured cell, the relaxed fractional coordinates put every atom within 0.07 Å of its measured place.", "Measured: volume 37.44 Å³/atom (diffraction)."], "notes_on_the_results": {"notes": ["With a gap as narrow as this crystal's, r²SCAN+rVV10 can put the wrong valley lowest, as it does in Ge.", "Its formula gives only the ratio of its atoms. Judged by their distances, some form As3 groups.", "The crystal lies 24 meV per atom above another structure of this formula, one built by analogy with a form of CsSb, in space group P2_1/c. That structure has a formation energy of −0.622 eV per atom and 37.2 Å³ per atom, and is listed with 32 atoms in its primitive cell. On its own mesh of k-points, that structure's gap is 0.8 eV in r²SCAN+rVV10 (a full calculation, which looks between those k-points, may find it up to 1 eV narrower, or closed).", "The relaxed crystal is itself among the listed phases, and the Materials Project or the COD lists a sample in its space group.", "No moments survive from a start with parallel spins.", "The band gap is indirect, from M to a point near k = (0.2, 0, 0). At their nearest, the two edges' k-points lie 0.18 Å⁻¹ apart. The least direct gap lies at M. Here k is in the reciprocal axes of the conventional cell.", "At its size, the gap in r²SCAN+rVV10 is typically 20 to 40% too narrow, by our tests, and can be under half the real one."], "on_the_method": {"known_error": "On compounds with a large volume per atom in our tests, it missed measured formation enthalpies by 0.06 eV per atom and volumes by 1.7% on average. Its competing phases and elements may have used any of our builds. Put on one zero, their energies agreed within 0.13 meV per atom in nine of ten, but about one magnetic run in fifty ended in another state."}}, "run_times": {"relaxation_and_ground_state": ["The learned potential PET-MAD, first guess at the structure, which DFT may not use (36 atoms): 14 s on 4 vCPUs (AMD EPYC).", "r²SCAN+rVV10 single point (36 atoms, 12 k-points, spin-polarised): 21 s on 16 vCPUs (Intel Xeon).", "r²SCAN+rVV10 relaxation, 2 runs (36 atoms): 33 s (36 k-points, 2 steps) and 39 s (3×3×3 k-mesh, 6 steps) on 16 vCPUs (AMD EPYC).", "r²SCAN+rVV10 single point with band energies, 2 runs (36 atoms, 3×3×3 k-mesh): 77 s (bands at 41 k-points) and 79 s (bands at 26 k-points) on 16 vCPUs.", "Together these used 67 vCPU-minutes."]}}